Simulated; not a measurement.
{"formula": "CaIn2Ga2", "space_group": "I4/mmm", "property": "electric field gradients and quadrupole couplings", "method": {"name": "r²SCAN", "program": "dft", "known_error": "In our tests on 74 crystals, 83 quadrupole couplings of various elements lay typically 10% from the measured ones, and within 25% four times in five, though small ones can be far off."}, "notes": ["The gradients are for atoms at rest. Vzz is the tensor's principal value of largest size. A coupling is the size of eQVzz/h, for the isotope's tabulated quadrupole moment Q (Stone, IAEA, INDC(NDS)-0833, 2021).", "Spin–orbit coupling is left out, which can move the gradients at and beside In. In our tests it moved some heavy elements' by next to nothing, and Bi's in Bi₂Se₃ by over half."], "caution": "Some of these results are doubtful; see the notes after them.", "values": {"sites": {"Ca": {"Vzz_1e21_V_per_m2": 0.66, "asymmetry": 0.0, "isotope": "43Ca", "quadrupole_coupling_size_MHz": 0.653, "highest_NQR_line_MHz": 0.14}, "In": {"Vzz_1e21_V_per_m2": -8.37, "asymmetry": 0.0, "isotope": "115In", "quadrupole_coupling_size_MHz": 156, "highest_NQR_line_MHz": 26.0}, "Ga": {"Vzz_1e21_V_per_m2": -2.93, "asymmetry": 0.0, "Vzz_axis": "along c (towards a neighbouring Ga)", "isotope": "69Ga", "quadrupole_coupling_size_MHz": 12.1, "highest_NQR_line_MHz": 6.05}}}, "structure": {"cell": {"a": 4.595, "c": 11.231}, "sites": [["Ca", "2a", 0, 0, 0], ["In", "4d", 0, 0.5, 0.25], ["Ga", "4e", 0, 0, 0.392]], "relaxed_in": "r²SCAN", "starting_structure": "a calculated one from the Alexandria database"}, "ground_state": {"method": "r²SCAN", "program": "dft", "energy_above_hull_meV_per_atom": 40, "magnetic_order": "none"}, "notes_on_the_results": {"notes": ["By Löwdin's projections, Ga's p orbital along the axis of Vzz holds 0.79 electrons, and the two across it 0.80 each on average. These counts move charge from anions to cations, so they compare only between sites with like neighbours, and to about 0.03 electron. In our tests an imbalance of under 0.2 electron followed the gradient poorly.", "At Ca and In, a coarser mesh of k-points may change the gradient by up to a quarter, or by 0.04 × 10²¹ V/m² where it is small."]}, "run_times": {"this_property": ["r²SCAN single point with electric field gradients (5 atoms, 3,888 k-points): 7 s on 16 vCPUs (AMD EPYC).", "r²SCAN single point with electric field gradients (5 atoms, 1,600 k-points): 25 s on 4 vCPUs (Intel Xeon).", "r²SCAN single point (5 atoms, 864 k-points): 24 s on 4 vCPUs (Intel Xeon).", "Together these used 5.1 vCPU-minutes."]}}